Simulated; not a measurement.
{"formula": "MnHfSb2O8", "space_group": "Cmmm", "property": "electronic permittivity and Born charges", "method": {"name": "HSE06 perturbation theory, with the ions held, on the structure from r²SCAN+U (U = 1.7 eV on Mn), in its magnetic order and averaged over that order's domains", "program": "dft", "known_error": "In our tests of HSE06 on 15 magnetic insulators, beside four in which it gave no value or didn't finish, the electronic permittivity was typically 6% from the measured one, and no crystal's mean error was much over 10%, except in two compounds of Eu, whose values were 20 and 51% too high."}, "notes": ["The indices and the reflectance, at normal incidence, hold well below the gap and above the vibrations, and the polarisability is by Clausius and Mossotti's relation. A single permittivity is a mean over directions, and the single index and the reflectance follow from the mean electronic permittivity. The principal indices are listed lowest first, and the birefringence is their spread.", "Tensors have x along a and y in the plane of a and b, and a Born tensor is that of the atom at its site's listed position, with a row for each direction of the field. An element's sites are numbered in the structure's order.", "The structure's stability wasn't tested in HSE06.", "The values leave out spin–orbit coupling.", "The remaining notes are on the crystal's structure and ground state.", "In our tests on oxides of divalent Mn or Ni, the gap in r²SCAN with a U was mostly too narrow, by up to 1.8 eV.", "r²SCAN+U can choose the wrong magnetic order, or give one to a crystal that really has none."], "caution": "Some of these results are doubtful; see the notes after them.", "structure": {"cell": {"a": 6.668, "b": 6.902, "c": 6.286}, "sites": [["Mn", "2a", 0, 0, 0], ["Hf", "2d", 0, 0, 0.5], ["Sb", "4l", 0, 0.5, 0.2463], ["O", "4i", 0, 0.3145, 0], ["O", "4j", 0, 0.3108, 0.5], ["O", "8o", 0.2084, 0, 0.261]], "relaxed_in": "r²SCAN+U (U = 1.7 eV on Mn)", "starting_structure": "a calculated one from the Alexandria database"}, "values": {"electronic_permittivity": 4.06, "refractive_index": 2.01, "principal_refractive_indices": [1.921, 2.05, 2.069], "birefringence": 0.148, "reflectance_below_the_gap": 0.113, "electronic_polarisability_Å3_per_formula_unit": 17.4, "electronic_permittivity_tensor": [[4.2, 0, 0], [0, 3.69, 0], [0, 0, 4.28]], "born_charges_e": [{"site": "Mn", "mean": 2.49, "tensor": [[2.3, 0, 0], [0, 2.62, 0], [0, 0, 2.54]]}, {"site": "Hf", "mean": 5.5, "tensor": [[5.85, 0, 0], [0, 5.33, 0], [0, 0, 5.32]]}, {"site": "Sb", "mean": 4.94, "tensor": [[5.26, 0, 0], [0, 3.84, 0], [0, 0, 5.71]]}, {"site": "O1", "mean": -2.0, "tensor": [[-1.3, 0, 0], [0, -2.11, 0], [0, 0, -2.59]]}, {"site": "O2", "mean": -2.32, "tensor": [[-1.42, 0, 0], [0, -3.17, 0], [0, 0, -2.39]]}, {"site": "O3", "mean": -2.3, "tensor": [[-3.31, 0, 0.76], [0, -1.27, 0], [0.62, 0, -2.33]]}]}, "ground_state": {"method": "r²SCAN+U", "program": "dft", "energy_above_hull_meV_per_atom": 29, "magnetic_order": "antiferromagnetic"}, "notes_on_the_results": {"notes": ["Where the gap without exact exchange is narrow or closed, as it is here, HSE06's electronic permittivity can be far off."]}, "run_times": {"this_property": ["HSE06 single point (24 atoms, 30 k-points, spin-polarised): 67 s on 16 vCPUs (Intel Xeon).", "HSE06 DFPT permittivity and Born charges with their ground state (24 atoms, 30 k-points, further k-points of its own for the field's response, spin-polarised): 15 min on 32 vCPUs (Intel Xeon).", "Together these used 8.2 vCPU-hours."]}}